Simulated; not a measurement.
{"formula": "Sb16Se3", "space_group": "R-3m", "property": "vacancy", "of": {"defect": "Se vacancy", "site": ["Se", "6c", 0, 0, 0.3628], "ends_as": "Sb on Se's site beside a vacancy of Sb", "charge": 0}, "method": {"name": "r²SCAN+rVV10 supercell, relaxed in a fixed cell", "program": "dft", "known_error": "In 25 pure metals the vacancy's energy was 0.3 eV from the measured one on average and up to 1.1 eV off; no alloy or metallic compound was checked, and of magnetic compounds only two oxides, whose O vacancies were 0.3 and 0.9 eV too high."}, "notes": ["It is in a supercell of 76 atoms that repeats every 8.5 Å.", "Its cell was run without spin, so no moment was looked for.", "In the compound the chemical potential of Se is at most its element's, and wherever it is lower, the vacancy costs less by as much.", "An element's sites are numbered in the order in which the structure lists them.", "The values leave out spin–orbit coupling."], "caution": "The crystal's structure or ground state is in some doubt; see the notes after the results.", "structure": {"cell": {"a": 4.266, "c": 107.559}, "sites": [["Sb", "6c", 0, 0, 0.0515], ["Sb", "6c", 0, 0, 0.1021], ["Sb", "6c", 0, 0, 0.1595], ["Sb", "6c", 0, 0, 0.2096], ["Sb", "6c", 0, 0, 0.2675], ["Sb", "6c", 0, 0, 0.3173], ["Sb", "6c", 0, 0, 0.4211], ["Sb", "6c", 0, 0, 0.4713], ["Se", "3a", 0, 0, 0], ["Se", "6c", 0, 0, 0.3628]], "relaxed_in": "r²SCAN+rVV10", "starting_structure": "a guess, made by putting other elements into another crystal's structure, and relaxing or resizing it with learned potentials"}, "values": {"formation_energy_with_its_atom_put_in_its_element_eV": 1.04, "the_same_with_no_atom_moved_eV": 2.02, "element_as": "trigonal Se (space group P3_121)", "change_of_net_moment_muB": null}, "ground_state": {"method": "r²SCAN+rVV10", "program": "dft", "energy_above_hull_meV_per_atom": 13, "magnetic_order": "none"}, "notes_on_the_results": {"notes": ["Of the sites that DFT relaxed, the cheapest is Se2.", "Relaxing moves the nearest atoms: 6 Sb by between 2.56 Å inwards and 0.03 Å outwards. That counts only the distance from the site, and the whole move is up to 3.09 Å. One Sb atom moves into the empty site and leaves its own, so the defect is an antisite beside a vacancy of Sb. The distances that shorten by 0.4 Å or more, to under 3.6 Å, are 2 Sb–Sb from 4.27 to 2.93 Å, 1 Sb–Sb from 6.22 to 2.97 Å and 2 Sb–Sb from 4.53 to 3.30 Å.", "A learned potential (PET-OMat) gave DFT its first guesses. It also pushed the atoms around this vacancy to look for other minima, and the lowest that it reached in that way led DFT to the form that counts. Such a search can miss a still lower one. Also relaxed: Se1 from a pushed guess, 0.18 eV higher (its largest move is Sb's 2.95 Å and its shortest new contact is Sb–Sb at 2.91 Å); Se2 from its first guess, 0.86 eV higher (its largest move is Sb's 0.17 Å); Se1 from its first guess, 1.03 eV higher (its largest move is Se's 0.21 Å). That comparison is only on the relaxation's coarser k-points.", "The remaining notes are on the crystal's structure and ground state.", "The ground state's bands, in r²SCAN+rVV10, touch or overlap only slightly, and that functional can close a real gap."]}, "run_times": {"this_property": ["The learned potential PET-OMat, relaxations of a supercell with a vacancy (75 atoms, 2 defect positions): 61 s on 16 vCPUs (AMD EPYC).", "r²SCAN+rVV10 relaxation in a fixed cell, 5 runs (16 k-points): from 51 s to 5.7 min (both of those: 75 atoms, 6 steps) on 16 vCPUs (Intel Xeon), summing to 17 min.", "r²SCAN+rVV10 single point, 5 runs: from 25 s (19 atoms, 400 k-points) to 8.3 min (75 atoms, 100 k-points) on 16 vCPUs (Intel Xeon), summing to 18 min.", "r²SCAN+rVV10 single point (19 atoms, 64 k-points): 26 s on 4 vCPUs (Intel Xeon).", "Together these used 9.6 vCPU-hours.", "Its runs, timed or not, include those on the perfect crystal, but not any shared ones behind its element's energy."]}}